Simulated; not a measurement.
{"formula": "CdIn2NpCl8", "space_group": "P2/m", "property": "relaxed structure and formation energy", "method": {"name": "r²SCAN+U (U = 1 eV on Np)", "program": "dft", "known_error": "On 18 oxides and halides of Np and Pu in our tests, each left out of the fit of its elements' energies, it missed measured formation enthalpies by 0.04 eV per atom on average, but, partly against estimated enthalpies, it put some halides 0.05 to 0.27 too low."}, "notes": ["A learned potential took the relaxation's first steps, and DFT finished it. No distortion of lower symmetry was looked for, except any that an order of spins or orbitals brings, so the crystal may be unstable against one.", "The values with spin–orbit coupling rest on a further run, with no atom moved and the spins started along c. All the others leave it out.", "The hull is built from a list of measured and predicted phases of these elements, in the same method. Most of those were relaxed by a learned potential and then loosely by DFT, which in a few left the potential's cell as it was.", "The energies of the metals with a U, and of O₂, F₂ and Cl₂, each have a shift that is fitted to measured formation enthalpies.", "In our tests on halides, partly against estimated enthalpies, the method favoured trivalent Np too much, by up to 0.25 eV per atom, which bears on the energy above the hull.", "A label such as Cl1 counts that element's sites, in the structure's order.", "The formation energy is relative to hcp Cd, tetragonal In, Np's fitted energy and Cl₂'s fitted energy.", "Our list of phases has no other structure of this formula, so none was compared.", "The moments on neptunium are the spins alone, without the orbital moment, which opposes the spin and is usually as large or larger. The real moments on neptunium, and their order, may be quite different, or they may vanish.", "Neptunium has no stable isotope, so this crystal is radioactive.", "Its gap is called direct or indirect in the zone of the magnetic cell, which is twice as large as the crystal's primitive cell and folds its bands.", "The formation energy isn't corrected for spin–orbit coupling.", "In our tests on NpO₂ and PuO₂, the gap in r²SCAN+U was 0.9 to 1.4 eV too narrow (against the measured gaps in McCleskey et al., J. Appl. Phys. 113, 013515, 2013).", "r²SCAN+U can choose the wrong magnetic order, or give one to a crystal that really has none."], "caution": "Some of these results are doubtful; see the notes after them.", "values": {"formation_energy_eV_per_atom": -1.497, "energy_above_hull_meV_per_atom": 142, "band_gap_eV": 1.11, "gap_is_direct": false, "least_direct_gap_eV": 1.13, "density_g_per_cm3": 3.73, "volume_Å3_per_atom": 32.0, "magnetic_order": "antiferromagnetic", "kind_of_order_is_decided_in_this_method": false, "net_moment_μB_per_formula_unit": 0.0, "band_gap_with_spin_orbit_eV": 1.11, "dimensions_of_bonding": 3, "is_polar": false, "nearest_neighbours_Å": {"Cd–Cl": 2.44, "Np–Cl": 2.6, "In–Cl": 3.06}, "neighbours": {"Cd": "6 Cl (2 at 2.44 and 4 at 2.85 Å, the nearest two 180° apart) [CdCl₆ octahedron, uneven bonds, angles 78 to 102°]", "In": "6 Cl (2 at 3.06, 2 at 3.13 and 2 at 3.23 Å) [InCl₆ octahedron, angles 84 to 101°]", "Np": "6 Cl (2 at 2.60 and 4 at 2.64 Å) [NpCl₆ octahedron, angles 86 to 94°]", "Cl1": "1 Cd at 2.44 Å and 2 In at 3.06 Å", "Cl2": "1 Np at 2.60 Å and 2 In at 3.13 Å", "Cl3": "1 Np at 2.64 Å, 1 Cd at 2.85 Å and 1 In at 3.23 Å"}, "shortest_distances_of_other_pairs_Å": {"In–In": 3.89}, "lowest_mixture_of_other_formulas": [{"formula": "In2Cl3", "space_group": "P2_12_12_1", "share_of_atoms": 0.417, "formation_energy_eV_per_atom": -1.146, "structure_is_by_analogy": true}, {"formula": "NpCl3", "space_group": "P6_3/m", "share_of_atoms": 0.333, "formation_energy_eV_per_atom": -2.461, "structure_is_from": "the Materials Project"}, {"formula": "CdCl2", "space_group": "R-3m", "share_of_atoms": 0.25, "formation_energy_eV_per_atom": -1.362, "structure_is_from": "the Materials Project"}], "energy_above_that_mixture_meV_per_atom": 142}, "structure": {"cell": {"a": 6.606, "b": 8.288, "c": 7.021, "beta": 92.52}, "sites": [["Cd", "1a", 0, 0, 0], ["In", "2l", 0.5, 0.2345, 0.5], ["Np", "1b", 0, 0.5, 0], ["Cl", "2m", 0.2031, 0, 0.2989], ["Cl", "2n", 0.2132, 0.5, 0.3204], ["Cl", "4o", 0.2295, 0.2665, 0.8708]], "relaxed_in": "r²SCAN+U (U = 1 eV on Np)", "before_relaxation": {"source": "a calculated one from the Alexandria database", "space_group": "P2/m", "cell": {"a": 6.703, "b": 8.523, "c": 7.028, "beta": 92.98}, "sites": [["Cd", "1a", 0, 0, 0], ["In", "2l", 0.5, 0.238, 0.5], ["Np", "1b", 0, 0.5, 0], ["Cl", "2m", 0.2171, 0, 0.2911], ["Cl", "2n", 0.2275, 0.5, 0.3127], ["Cl", "4o", 0.2169, 0.2721, 0.8612]]}}, "notes_on_the_results": {"notes": ["The lowest orders that were compared lie within 1 meV per magnetic atom of each other, so in this method the crystal would order only below about 10 K, if at all, unless other pairs of spins couple more strongly.", "Through its 6 Cl, Cd shares edges with 2 Np, and corners with 8 In. Through its 6 Cl, In shares edges with 2 In, and corners with 4 Cd and 4 Np. Through its 6 Cl, Np shares edges with 2 Cd, and corners with 8 In.", "The magnetic order is undecided, since the lowest states are too close to rank with confidence.", "Occupations of the f shells' natural orbitals, out of 1 for each spin, with U = 1 eV on Np: Np, majority 1.00 × 3, 0.17, 0.15, 0.14, 0.00 and minority 0.10 × 2, 0.09, 0.03 × 3, 0.00. These 5f orbitals are found without spin–orbit coupling, which would mix them, so the real states are combinations of them.", "The electrons with a U may settle in several states, and this is the lowest that a search found in this cell."]}, "run_times": {"relaxation_and_ground_state": ["The learned potential PET-OMat, first guess at the structure, which DFT may not use (12 atoms): 11 s on 4 vCPUs (AMD EPYC).", "r²SCAN+U single point, 10 runs: from 43 s (12 atoms, 36 k-points, light settings) to 1.8 min (12 atoms, 36 k-points, spin-polarised) on 4 vCPUs (Intel Xeon), summing to 13 min.", "r²SCAN+U single point, 7 runs (24 atoms, spin-polarised, light settings): from 15 s (18 k-points) to 41 s (16 k-points) on 16 vCPUs, summing to 3.5 min.", "r²SCAN+U search for the lowest filling of the orbitals, 2 runs (spin-polarised, light settings): 40 s (12 atoms, 8 k-points) and 70 s (24 atoms, 4 k-points) on 4 vCPUs (Intel Xeon).", "r²SCAN+U relaxation, 3 runs (spin-polarised): from 55 s (12 atoms, 36 k-points, 10 steps) to 2.0 min (12 atoms, 96 k-points, 2 steps) on 16 vCPUs, summing to 4.4 min.", "r²SCAN+U single point with band energies, 4 runs (24 atoms, spin-polarised): from 36 s (48 k-points, bands at 41 k-points) to 67 s (48 k-points, bands at 62 k-points) on 16 vCPUs, summing to 3.7 min.", "r²SCAN+U+SOC single point with band energies (24 atoms, 12 k-points, bands at 11 k-points): 8.2 min on 16 vCPUs (Intel Xeon).", "Together these used 6.3 vCPU-hours."]}}